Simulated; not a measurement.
{"formula": "RbCoNp2S4", "space_group": "Cmcm", "property": "plasma frequency and Fermi velocity", "method": {"name": "r²SCAN", "program": "The DFT code and BoltzTraP2 26.3.1", "known_error": "In our tests on 28 metals, its plasma frequencies missed the measured ones by 13% in the median and were mostly too high, most of all in the magnets Fe and FeSn, at 1.7 and 2.6 times the measured."}, "notes": ["BoltzTraP2 interpolated the bands from 8798 irreducible k-points. The sums over the Fermi surface are at 300 K, without spin–orbit coupling. The plasma frequency is Drude's, unscreened. All electrons are taken to have one mean free path λ, which isn't calculated. Correlations that make electrons heavier are left out.", "In reality an actinide's 5f bands are much changed by spin–orbit coupling and by correlation, which are left out, so these figures are only a rough guide wherever those bands reach the Fermi level.", "These are the figures of the magnetic order that is given, and can change much with that order.", "The remaining notes are on the crystal's structure and ground state.", "A partly filled 5f shell has several states in r²SCAN, and a calculation can end in one that is up to 0.1 eV per atom above the lowest, with another gap and another ranking of the magnetic orders. In our tests, r²SCAN's volumes for metals with moments on uranium, plutonium or americium ran from 6% too small to 15% too large.", "The ground state's moments on neptunium are the spins alone, without the orbital moments that spin–orbit coupling brings. The real moments on neptunium, and their order, may be quite different, and in many such metals they vanish.", "DFT can miss strong correlation in the 5f bands of neptunium, so the real states at the Fermi level may be quite different.", "Without a U, r²SCAN can turn an insulating sulfide or selenide with moments into a metal, as r²SCAN did GaV₄S₈ in our tests, though most such metals had no gap in HSE06 either.", "r²SCAN can give a metal moments that are too large, or that the real one lacks, and can choose the wrong order.", "r²SCAN puts the magnetic metals Cr, Fe and Co too low in energy beside many of their compounds, so this crystal's energy above the hull may be too high."], "caution": "Some of these results are doubtful; see the notes after them.", "structure": {"cell": {"a": 4.034, "b": 14.078, "c": 13.796}, "sites": [["Rb", "4c", 0, 0.1054, 0.25], ["Co", "4c", 0, 0.8378, 0.25], ["Np", "8f", 0, 0.3655, 0.0574], ["S", "4a", 0, 0, 0], ["S", "4c", 0, 0.42, 0.25], ["S", "8f", 0, 0.2594, 0.6138]], "relaxed_in": "r²SCAN", "starting_structure": "a calculated one from the Alexandria database"}, "values": {"plasma_frequency_eV": 1.15, "rms_fermi_velocity_1e5_m_per_s": 2.48, "resistivity_times_mean_free_path_1e-16_ohm_m2": 101, "lowest_plasma_frequency_eV": 0.36, "highest_plasma_frequency_eV": 1.83, "resistivity_times_mean_free_path_along_best_axis_1e-16_ohm_m2": 40.4, "resistivity_times_mean_free_path_along_worst_axis_1e-16_ohm_m2": 832, "spin_polarisation_of_current_percent": 100}, "ground_state": {"method": "r²SCAN", "program": "dft", "energy_above_hull_meV_per_atom": 31, "magnetic_order": "ferrimagnetic", "kind_of_order_is_decided_in_this_method": false}, "notes_on_the_results": {"notes": ["The plasma frequency is 1.83 eV along a, 0.69 along c and 0.36 along b, with a root mean square of 1.15.", "The resistivity times λ is 40.4 × 10⁻¹⁶ Ω m² along a, 264 along c and 832 along b, with a harmonic mean of 101.", "The mean plasma frequency is 1.15 eV for the majority spin and 0.00 eV for the minority spin, which add in squares. In these sums the two spins have 0.20 and 0.00 states per eV and atom. With one relaxation time, the current's spin polarisation is 100%, in favour of the majority spin.", "In this method it has few carriers, whose number rests on a slight overlap of the bands, so these figures are only rough.", "The remaining notes are on the crystal's structure and ground state.", "The magnetic order is undecided, since the runs disagree on how the lowest states rank.", "Against the structure on which the magnetic orders were first compared, the lowest one's relaxation strains the crystal by up to 1.5% and shifts atoms by up to 0.11 Å."]}, "run_times": {"this_property": ["r²SCAN single point with band energies, 37 runs (16 atoms, 240 k-points, spin-polarised): from 15 min (bands at 320 k-points) to 35 min (bands at 433 k-points) on 16 vCPUs (Intel Xeon), summing to 15 h.", "BoltzTraP2, band interpolation and Boltzmann transport, 5 runs (16 atoms, 8 bands): from 2 s (396 irreducible k-points) to 45 s (3,036 irreducible k-points) on 4 vCPUs (AMD EPYC), summing to 60 s.", "BoltzTraP2, band interpolation and Boltzmann transport (16 atoms, 8 bands, 8,798 irreducible k-points): 3.4 min on 32 vCPUs (AMD EPYC).", "Together these used 244 vCPU-hours."]}}